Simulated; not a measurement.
{"film": "amorphous In–Ga–Zn oxide (In:Ga:Zn = 4:2:3)", "defect": "one H in an oxygen vacancy", "method": "Plane-wave PAW DFT in VASP 6.6.1, with the potentials In_d, Ga_d_GW, Zn, O and H, at 450 eV, in a periodic amorphous cell of about 72 metal atoms, made self-consistent at the one k-point (¼, ¼, ¼). Each run begins with a rough one in PBEsol, which in a charged cell gives a BRMIX warning, as it starts from neutral atoms. Every run is a single point at a structure that r²SCAN relaxed in our DFT code, in a cell that a learned potential had quenched. A defect's structure is a minimum from a search about one site. It needn't be the lowest there, nor its charge the stable one. The cell has one defect for about 100 O, and a uniform background cancels any charge. Its O are matched to the perfect film's by the least movement, which also names any vacant site, and a distance from the defect is from the nearest of that site and its H. r²SCAN and LAK are meta-GGAs, and HSE06 is a screened hybrid. A shift is a core electron's binding energy, as XPS sees it, less its element's mean in the perfect cell. An initial-state shift has no hole, and is that of the depth of r²SCAN's 1s level, for the metals too. A shift with the hole comes from the cost in total energy of taking an electron from one atom's O 1s, In 3d, Ga 2p or Zn 2p shell and out of the cell, while the valence electrons relax, without spin, and the atoms and the other core electrons are held. That cost less the 1s level's depth is set against its mean over eight O, or two atoms of that metal, drawn at random from the perfect cell, and the difference is added to the initial-state shift. A defect's cell is aligned with the perfect one on the levels of the half of the atoms that lie furthest from the defect. The atoms described are any hydroxyl's O, the nearest metal to any H on metal and, where electrons are trapped, the nearby metal or pair of metals whose spheres gain most s electrons in r²SCAN. Beside an H, those must also match the metals that hold the electrons in our DFT code. If that leaves no O or no metal, the most changed one is added, which is that within 4 Å whose 1s level the defect moves most, up or down. In, Ga and Zn count as bonded to O within 2.65, 2.35 and 2.5 Å, and to H within 2.45, 2.2 and 2.25, and H to O within 1.3.", "film's_making": "The film is modelled by 6 cubic, periodic and stoichiometric cells of 168 atoms, with no surface and no hydrogen of their own. A learned potential cooled each from a melt, at 10 K/ps from 1,900 to 700 K, at no pressure. 2 more of this film's cells were dropped for beginning to crystallise. r²SCAN relaxed the cells to zero pressure, though a cube keeps a shear stress of about 1 GPa, and aged them: it put a vacancy (neutral, and +2) or a proton at each O, or a hydride beside each metal atom, relaxed, undid that and relaxed again, and kept any form that was over 0.04 eV lower with no O–O or metal–metal bond. A wider search can still find lower ones. A sputtered or ALD film isn't made so, and its structure may differ.", "known_errors": "An initial-state shift can have the wrong sign beside a defect: in our first 450 or so defects, r²SCAN's hole added 0.4 to 1.0 eV at a hydroxyl, and took 0.3 to 1.0 eV from a metal with trapped electrons, 0.2 ± 0.1 from a hydride's metal and 0.1 ± 0.2 from an O beside a vacancy. Beside a charged defect that was alone, with no free carriers, the shifts would be roughly 0.2 eV higher for each positive charge and lower for each negative one, which can be 100% of them, and that isn't added. The few drawn atoms leave the zero of the shifts with a hole unsure by about 0.04 eV, or 8% of a shift of 0.5 eV. In five defects' cells, a cutoff of 600 eV or four k-points moved r²SCAN's shifts by at most 0.01 eV, or 2% of their mean size. Between gases, such shifts were within about 5% of those of PySCF with all electrons, though each metal had only two or three gases. No larger cell was tried, and no second code has repeated a film.", "lab_check": "Against hydroxyls' measured O 1s shifts in eight crystalline hydroxides and oxyhydroxides, r²SCAN's were 14% (0.16 eV) off on average, mostly too small, which passes our bar of 25%. LAK's and HSE06's were 12% off. In amorphous InGaZnO₄, ZnGa₂O₄ and ZnAl₂O₄, seven separations of O 1s from a metal's line, less the same in that metal's own oxide, were 92% (0.23 eV) off in r²SCAN, which misses that bar, though the sources themselves scatter by 0.1 to 0.3 eV. The shifts of metal–metal bonds in GaSe and InSe had the right sign and were 33% too small, but are too few for a test. No shift at a vacancy or a hydride was checked.", "series": "XPS shifts: single H atoms in oxygen vacancies in amorphous In–Ga–Zn oxide (In:Ga:Zn = 4:2:3)", "cell": {"name": "cell 4, site 127", "atoms_with_no_defect": "In32 Ga16 Zn24 O96", "side_Å": 12.96, "film's_density_g/cm³": 6.04}, "charge": "−1", "hydrogen_is": "H on metal", "metals_about_the_vacant_site_in_the_perfect_film": "In3Zn", "atoms_within_4_Å_of_the_defect_or_described_below,_by_their_numbers_in_this_cell,_xyz_in_Å": "the vacant site: -0.19 0.28 0.06; H 167: 0.00 0.00 0.00; In 15: 0.44 -1.58 -0.98; In 20: -0.30 -0.55 2.14; In 4: 2.02 0.95 0.42; Zn 66: -2.37 1.03 0.07; O 154: 0.78 2.43 -0.30; O 140: -2.27 -0.65 1.07; O 158: -0.34 -2.39 1.00; O 112: 2.40 -1.08 -0.39; O 73: 1.85 -0.38 2.10; O 141: -0.26 1.61 2.58; O 161: -0.29 -0.90 -2.88; O 104: -2.17 1.97 -1.57; Ga 32: 0.44 3.07 1.55; Zn 52: -0.71 3.20 -1.29; Ga 44: -2.23 -2.47 0.42; O 76: -1.56 -2.80 -1.36; O 117: -2.89 2.16 1.63; Zn 59: 0.62 0.73 -3.54; Ga 41: 3.00 -1.77 1.35; O 156: 2.29 2.58 1.81; Ga 39: -1.88 -1.81 -2.93; O 81: -0.75 4.21 0.56; In 21: 2.63 2.06 -2.53", "about_this_form": ["A wider search in r²SCAN has since found a lower form at this site and charge.", "In r²SCAN this form's highest filled level lies over the conduction edge or within 0.3 eV of it, so in a larger cell the band may take its electrons.", "Its H is bonded as at charge +1, and metals nearby trap the two further electrons. Except in Ga-rich films with no In, such forms nearly always lie over their site's form at +1 in HSE06, even with the Fermi level at the conduction edge."], "atoms": [{"line": "O 1s of atom 154", "is": "the most changed O within 4 Å", "neighbours_(and_how_many_O_each_metal_has)": "Zn at 1.94 Å (4 O), Ga at 1.99 Å (5 O), In at 2.06 Å (5 O)", "from_the_defect_Å": 2.38, "in_the_perfect_film": "Zn at 1.99 Å (4 O), Zn at 2.03 Å (4 O), In at 2.17 Å (5 O), In at 2.30 Å (6 O)", "moved_from_there_Å": 1.77, "initial-state_shift_in_r²SCAN_eV": -0.44, "of_which_the_change_from_the_perfect_film_eV": -0.79, "shift_with_the_hole_eV": {"r²SCAN": -0.76, "LAK": -0.79, "HSE06": -0.81}}, {"line": "In 3d of atom 15", "is": "the nearest metal to an H on metal", "neighbours": "O at 2.10, 2.13, 2.14, 2.28 and 2.37 Å; H at 1.91 Å; nearest metal Ga at 3.04 Å", "from_the_defect_Å": 1.91, "in_the_perfect_film": "O at 2.11, 2.14, 2.16, 2.21, 2.21 and 2.34 Å; nearest metal Ga at 3.02 Å", "moved_from_there_Å": 0.09, "initial-state_shift_in_r²SCAN_eV": 0.34, "of_which_the_change_from_the_perfect_film_eV": 0.3, "shift_with_the_hole_eV": {"r²SCAN": 0.19, "LAK": 0.2, "HSE06": 0.19}}, {"line": "In 3d of atom 21", "is": "a metal with a share of the trapped electrons", "neighbours": "O at 2.10, 2.13 and 2.23 Å; nearest metal Zn at 2.61 Å", "from_the_defect_Å": 4.19, "in_the_perfect_film": "O at 2.07, 2.09, 2.14, 2.17 and 2.27 Å; nearest metal In at 3.20 Å", "moved_from_there_Å": 0.62, "s_electrons_gained_in_r²SCAN": 0.15, "initial-state_shift_in_r²SCAN_eV": -0.2, "of_which_the_change_from_the_perfect_film_eV": 0.02, "shift_with_the_hole_eV": {"r²SCAN": -0.79, "LAK": -0.83, "HSE06": -0.87}}, {"line": "Zn 2p of atom 59", "is": "a metal with a share of the trapped electrons", "neighbours": "O at 1.98, 2.04 and 2.06 Å; nearest metal In at 2.61 Å", "from_the_defect_Å": 3.67, "in_the_perfect_film": "O at 1.98, 1.99, 2.01 and 2.02 Å; nearest metal Zn at 3.10 Å", "moved_from_there_Å": 0.13, "s_electrons_gained_in_r²SCAN": 0.08, "initial-state_shift_in_r²SCAN_eV": 0.5, "of_which_the_change_from_the_perfect_film_eV": 0.21, "shift_with_the_hole_eV": {"r²SCAN": -0.21, "LAK": -0.27, "HSE06": -0.27}}], "other_atoms_within_4_Å": {"columns": "the atom (and its neighbours), its distance from the defect in Å, its initial-state shift in r²SCAN, and the change in that from the perfect film, in eV", "rows": ["In 20 (5 O and 1 H, was 6 O) 2.23 0.04 0.36", "In 4 (5 O and 1 H, was 6 O) 2.27 -0.03 0.28", "Zn 66 (4 O, was 5 O) 2.31 0.07 0.60", "O 140 (In2GaZn) 2.50 0.14 0.56", "O 158 (In2GaZn) 2.62 0.06 0.17", "O 112 (In3Ga) 2.66 0.15 0.03", "O 73 (In2Ga2) 2.82 0.57 0.38", "O 141 (In2Ga2) 2.85 -0.20 -0.04", "O 161 (InGaZn) 3.03 0.16 0.05", "O 104 (InZn3) 3.07 -0.19 0.35", "Ga 32 (5 O, was 4 O) 3.23 -0.16 -0.16", "Zn 52 (4 O) 3.25 0.26 -0.03", "Ga 44 (5 O) 3.36 0.41 0.23", "O 76 (In2Ga2) 3.48 0.92 0.10", "O 117 (InZn2) 3.65 -0.46 0.12", "Ga 41 (5 O) 3.74 -0.07 0.13", "O 156 (In2GaZn, was InGaZn) 3.80 -0.47 -0.11", "Ga 39 (4 O) 3.93 0.28 0.02", "O 81 (InGaZn2) 3.99 0.17 -0.72"]}, "initial-state_shifts_in_r²SCAN_of_the_cell's_95_O": {"mean_change_from_the_perfect_film_of_the_12_within_4_Å_eV": 0.01, "greatest_eV": {"here": 0.92, "at_the_same_sites_in_the_perfect_film": 0.89}, "number_over_+0.8_eV": {"here": 1, "at_the_same_sites_in_the_perfect_film": 2}}, "rough_addition_to_the_shifts_beside_the_defect_if_it_were_alone,_with_no_background_or_free_carriers,_as_a_point_charge_in_the_film's_calculated_static_permittivity_eV": -0.2, "mean_seconds_for_one_hole_on_16_vCPUs,_with_the_last_two_starting_from_r²SCAN's_orbitals": {"the start in PBEsol": 244, "r²SCAN": 464, "LAK": 662, "HSE06": 2462}, "run_times": ["r²SCAN ground state, with core levels and field gradients, in VASP, 2 runs (168 atoms): 431 to 738 s each on 16 vCPUs (AMD EPYC).", "single points with a core hole in r²SCAN, then LAK, then HSE06, in VASP, 4 runs (168 atoms): 2,537 to 4,357 s each on 16 vCPUs (AMD EPYC, Intel Xeon).", "LAK ground state, with core levels and field gradients, in VASP (168 atoms): 786 s on 16 vCPUs (Intel Xeon).", "HSE06 ground state, with core levels and field gradients, in VASP (168 atoms): 3,144 s on 16 vCPUs (Intel Xeon)."]}